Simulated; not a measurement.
{"formula": "TiS", "space_group": "P-6m2", "property": "dilute substitutional solute", "of": {"solute": "Sb"}, "method": {"name": "r²SCAN supercell, relaxed in a fixed cell and corrected for its strain", "program": "dft", "known_error": "In pure non-magnetic metals, plain r²SCAN missed 22 measured heats of solution by 0.13 eV on average and up to 0.5, 32 changes of volume by 0.6 Å³ and up to 3.8, with transition metals' the worst, and 18 bindings with a vacancy by 0.07 eV and up to 0.2, and all three heats at saturation were 0.3 to 0.7 eV too high; no compound was checked."}, "notes": ["One atom of Sb took the place of one of S or Ti in a supercell of 54 atoms that repeats every 9.6 Å, and the atoms were relaxed in the fixed cell. Each of two unlike sites was calculated."], "caution": "Some of these results are doubtful; see the notes after them.", "values": {"replaces": "S", "heat_of_solution_from_its_element_eV": 0.82, "chemical_potential_of_the_replaced_atom_for_that_heat_from_its_element_eV": -2.97, "heat_of_solution_at_saturation_eV": 1.63, "change_of_volume_Å3_per_solute_atom": 13.5, "strongest_binding_with_a_neighbouring_vacancy_that_is_not_rare_at_that_chemical_potential_eV": 0.09, "that_vacancy_is_of": "S"}, "structure": {"cell": {"a": 3.266, "c": 3.212}, "sites": [["Ti", "1a", 0, 0, 0], ["S", "1d", "1/3", "2/3", 0.5]], "relaxed_in": "r²SCAN", "starting_structure": "a calculated one from the Materials Project"}, "ground_state": {"method": "r²SCAN", "program": "dft", "energy_above_hull_meV_per_atom": 0, "magnetic_order": "none"}, "notes_on_the_results": {"notes": ["Its heat of solution on S is 0.82 eV, counted from rhombohedral Sb (space group R-3m). That is for the growth of the host that favours the solute most, with a chemical potential, counted from the element at 0 K, of −2.97 eV for S, in equilibrium with solid Ti₂S from the Materials Project. The heat would be 4.02 eV on Ti, in the growth that favours each. So those differences needn't be site preferences. The Sb prefers the site of S to that of Ti by 4.44 eV where the host is grown poorest in S, and the site of S to that of Ti by 1.96 eV where it is poorest in Ti. At saturation the heat on S is 1.63 eV, with chemical potentials, counted from the elements at 0 K, of −0.12 eV for Sb and −2.28 eV for S, in equilibrium with solid TiSb from the Materials Project. The higher the heat at saturation, the less dissolves.", "With the Sb on S, relaxing moves the nearest atoms: 6 Ti by 0.13 Å outwards. The Sb stays on the site, and as nearest neighbours has 6 Ti at 2.60 Å. By the cell's stress and the host's bulk modulus, each atom of Sb would swell the crystal by 13.5 Å³, or 91% of a mean atom's volume. For the fixed cell's strain, 0.07 eV has been taken off its energy there. For a large misfit, larger cells changed the heats by up to 0.2 eV in our three tests, and may change them by more. This state has no moments, and no run started with one on the solute.", "On Ti the Sb would change the volume by +15.3 Å³, and has 6 S at 2.64 Å.", "Its binding energy with a vacancy of S at 3.27 Å is 0.09 eV, so they attract. There the Sb, which is on S, moves 0.08 Å towards the empty site. With other neighbours it is 0.29 eV for Ti at 2.48 Å and 0.08 eV for S at 3.21 Å. Each is counted from the solute and the vacancy in cells of their own, with every cell corrected for its strain. A lone vacancy takes 1.77 eV on S and 2.45 eV on Ti, in the growth for which the heat of solution is given. A kind that takes over 0.3 eV more than the cheapest is rare, and its binding doesn't count.", "No site between the atoms was calculated. Each cell was relaxed again after the Sb, or a lone vacancy's neighbour, had been pushed 0.3 Å off its place, so that no symmetry could hold it. That gained no more than 0.02 eV. A lower form may still have been missed. Zero-point motion and the entropy of vibrations are left out."]}, "run_times": {"this_property": ["Choice of a supercell: 3 s on 16 vCPUs (AMD EPYC).", "r²SCAN single point, 3 runs (2 atoms, 18×18×18 k-mesh): 9 to 10 s each on 4 vCPUs (AMD EPYC), summing to 28 s.", "r²SCAN single point, 14 runs: from 34 s (53 atoms, 3×3×3 k-mesh, spin-polarised) to 5.8 min (53 atoms, 6×6×6 k-mesh, spin-polarised) on 16 vCPUs (AMD EPYC), summing to 19 min.", "r²SCAN relaxation in a fixed cell, 23 runs (3×3×3 k-mesh): from 16 s (54 atoms, 4 steps) to 2.3 min (53 atoms, spin-polarised, 5 steps) on 16 vCPUs (AMD EPYC), summing to 17 min.", "Together these used 9.8 vCPU-hours.", "Its runs, timed or not, include those on the perfect crystal, but not any shared ones behind its elements' energies and its competing phases."]}}